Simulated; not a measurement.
{"property": "capture of carriers at a defect's level", "host": "wurtzite AlN", "formula": "AlN", "space_group": "P6_3mc", "defect": "S on a site of N next to an interstitial N", "symbol": "S_N–N_i", "level": "(0/-1)", "method": "Every value is calculated by DFT, and not measured, in our plane-wave PAW DFT code. Each is under its method's name: the screened hybrid HSE06; DD-r²SCAN, which is r²SCAN with a share of 1/ε∞ = 0.236 of unscreened exact exchange; the middle-range hybrid HISS; or plain r²SCAN, whose gap is too narrow. The cell has 160 sites, on r²SCAN's lattice, with one mean-value k-point and smooth cutoffs centred on 480 eV (HSE06 and HISS) and 510 eV (DD-r²SCAN and r²SCAN). Each charge's start came from a search of many sites, shapes and spins in r²SCAN and HSE06, on an earlier build, or from further HSE06 relaxations that bettered it. HSE06 relaxed those starts. To find two states that a downhill path joins, one charge's structure is then given the other charge and relaxed. Each method relaxed both states at those spins, and followed each along the line through the minima, with closed shells kept unpolarised. Lower electronic states were searched for at both minima's structures, and not at the other points. The points take a looser SCF tolerance than the default, which moved a test's energy by under 0.2 meV. Where the carrier leaves its orbital on the defect, the difference of the two curves is extended as a straight line. Levels have Kumagai and Oba's correction (Phys. Rev. B 89, 195205), and count from that method's own band edges. The ions beyond the cell are added, as a second vibration that a point charge displaces, to the relaxation energies, Huang–Rhys factors, light, barriers and cross-sections. Cross-sections follow Alkauskas, Yan and Van de Walle (Phys. Rev. B 90, 075202), on each method's anharmonic curves. All take HSE06's electron–phonon coupling with the bands within 26 meV of the edge, uncorrected for the cell's charge, and a point charge's Sommerfeld factor at HSE06's harmonic mean mass. That analysis is by our own code. There is no spin–orbit coupling, dispersion term, vibrational entropy or narrowing of the gap by vibrations.", "lab_check": {"result": "This kind missed most of the marks that were set before it was compared with measurements. Only its levels passed. The figures are HSE06's, mostly for Si, Ge and GaN, and no gate oxide or silicon nitride was checked.", "levels": "Passed in HSE06 and DD-r²SCAN, and missed in the other two. 55 of 57 were found, and missed by 0.13 eV on average (10% of the gap), and by up to 0.67. DD-r²SCAN's missed by 0.13, HISS's by 0.18 and r²SCAN's by 0.28. Differences within a host missed by 0.14 eV, which is 90% of their mean size, though those over 0.2 eV had the right sign in 93% of pairs. The only three in oxides (Ga₂O₃ and ZnO) were all about 0.4 eV too shallow (34 to 71% of their depth). HSE06's gaps of GaN and AlN are 8% too narrow, and the other hybrids' 5 to 16% too wide. Oxides' gaps may be further off.", "relaxation_energies": "Missed. 20 were too large by 0.17 eV on average (53% of the measured mean), as an offset and not a factor, and the other hybrids' were larger still. In GaN about 0.07 eV of that comes from how the measured ones are defined. Changes within a host were good to 28%, and those over 0.1 eV had the right sign in 96% of pairs. Ten phonon energies were 37% too low, largely as they leave out the ions beyond the cell.", "light": "Missed. All 16 energies were too low, by 0.45 eV on average (17%; DD-r²SCAN's missed by 12% and HISS's by 11%) and by up to 1.3 in ZnO, though changes over 0.2 eV within a host all had the right sign. Ten widths in GaN were within 11% on average, but their order was unreliable.", "cross_sections": "Missed badly. 30 of 44 got a value. The 16 that release under three times their relaxation energy were off by a median factor of 10, and by up to 10⁵. The other 14 were off by a median factor of about 6,000, and by up to 10¹⁰ or more, nearly all too low, as were all 7 at attractive centres.", "barriers": "Missed. The cross-sections' own had a value for only 11, which missed by 0.02 eV on average, or as much as their size. Of the 16 classical barriers on the curves, 8 were under 0.1 eV, and the rest were 0.12 to 2.3 eV. So a high barrier or a small cross-section here doesn't show that the real capture is slow."}, "known_error": "A random sample, of 69 levels of 25 defects, was repeated in HSE06 in a cell about twice as large, at one k-point. In gaps over 2 eV the levels moved by 0.3% of the gap on average, the relaxation energies by 1.5% of their mean and the barriers by 5% of theirs. In narrower gaps those were 1.3%, 7% and 27%, the last mostly in a few cases. Cross-sections typically moved under twofold, but at worst by over 10⁵ (in Ge). By the later, fuller set of those repeats, about one in nine distances between the minima, and one in seven Huang–Rhys factors, moved by 10% or more. Searching 26 crossings in all coordinates changed their barriers by about 20% of their mean, and lowered 5 by over 0.1 eV. In a small cell, VASP's HSE06 repeated 172 sums of the two relaxation energies to 0.3% of their mean in the wider gaps, and to 0.5% in the narrower. In one more it ended in another electronic state, and was 55% higher. A barrier that rests on an extended curve is rough. Searching 61 defects again, with three times the random moves, found a lower state at 7 of their 183 stable charges (4%).", "definitions": "Q is the mass-weighted distance along the straight line from the higher charge's minimum (x = 0) to the lower's (x = 1). A charge's relaxation energy is its energy at the other's structure above its own minimum. Its phonon energy is from the cell's curvature along Q about that minimum, and its Huang–Rhys factor counts the phonons in its relaxation. A barrier on the curves is the least classical energy at which the two states meet, with the carrier at its band's edge. Tunnelling or a crossing off the line can make a real activation energy far lower, and a repulsive centre's field adds to it. Marcus's is (released − λ)²/4λ, for the mean relaxation energy λ, where the two are within twofold. A capture is inverted if it releases more than the final charge's relaxation energy. Light's energies are vertical ones, between the level and that band's edge. They're given where they lie in the gap and both charges keep the carrier on the defect, and don't show that it glows. A width is at half height, for a Gaussian. It takes one vibration along the line for all those in the cell, and so is narrower than they would give wherever soft and stiff ones both take part. A cross-section is for direct capture by many phonons alone, into one final structure, and is the coefficient over √(3kT/m), with the density-of-states mass. It leaves out capture through excited or hydrogen-like states, other vibrations, Auger capture and light, so a real one can be far larger. The carrier is taken to be in its band, though many oxides trap holes by themselves. A host's atom between the sites, with an empty site beside it, has sometimes just swung aside by about 1 Å, with its bonds whole. A small v is a vacancy.", "notes_with_values_in_HSE06_unless_they_name_another_method": ["Some of these results are doubtful; see the notes after them."], "band_gap_eV": {"HSE06": 5.59, "DD-r²SCAN": 6.65, "HISS": 6.62, "r²SCAN": 4.91}, "level_above_valence_band_eV": {"HSE06": 5.67, "DD-r²SCAN": 6.18, "HISS": 6.27, "r²SCAN": 5.04}, "distance_between_the_minima_u½Å": {"HSE06": 2.47, "DD-r²SCAN": 2.46, "HISS": 2.64, "r²SCAN": 2.34}, "longest_move_of_an_atom_Å": {"HSE06": 0.31, "DD-r²SCAN": 0.3, "HISS": 0.35, "r²SCAN": 0.27}, "part_of_each_relaxation_energy_from_ions_beyond_the_cell_eV": 0.2, "states": [{"charge": 0, "net_spin_μB": 0, "structure_in_HSE06": "One S lies on a 4-fold site of N, with 4 Al at 2.20 to 2.35 Å. One N lies 0.82 Å from a 4-fold site of N, with 1 N at 1.46 Å and 4 Al at 1.75 to 2.28 Å. Those two atoms are 4.19 Å apart. Of the host's other atoms, these have drawn apart: N–Al from 1.89 to 2.93 Å.", "relaxation_energy_eV": {"HSE06": 1.41, "DD-r²SCAN": 1.53, "HISS": 1.56, "r²SCAN": 1.42}, "phonon_energy_meV": {"HSE06": 44, "DD-r²SCAN": 46, "HISS": 46, "r²SCAN": 45}, "Huang_Rhys_factor": {"HSE06": 29.0, "DD-r²SCAN": 31.0, "HISS": 32.0, "r²SCAN": 29.0}}, {"charge": -1, "net_spin_μB": 1, "structure_in_HSE06": "One S lies on a 4-fold site of N, with 4 Al at 2.20 to 2.36 Å. One N lies 0.84 Å from a 4-fold site of N, with 1 N at 1.46 Å and 4 Al at 1.75 to 2.28 Å. Those two atoms are 4.21 Å apart. Of the host's other atoms, these have drawn apart: N–Al from 1.89 to 2.92 Å.", "relaxation_is_a_rough_one_from_an_extended_curve_in": "HSE06, DD-r²SCAN, HISS and r²SCAN", "relaxation_energy_eV": {"HSE06": 1.22, "DD-r²SCAN": 1.27, "HISS": 1.29, "r²SCAN": 0.97}, "phonon_energy_meV": {"HSE06": 45, "DD-r²SCAN": 47, "HISS": 47, "r²SCAN": 45}, "Huang_Rhys_factor": {"HSE06": 25.0, "DD-r²SCAN": 24.0, "HISS": 25.0, "r²SCAN": 19.0}}], "electron_capture": {"reaction": "S_N–N_i(0) + e⁻ → S_N–N_i(-1)", "centre": "neutral", "energy_released_eV": {"HSE06": -0.08, "DD-r²SCAN": 0.47, "HISS": 0.35, "r²SCAN": -0.13}, "Marcus's_barrier_eV": {"HSE06": 0.37, "DD-r²SCAN": 0.15, "HISS": 0.2, "r²SCAN": 0.37}, "absorbed_light_that_frees_the_carrier_eV": {"HSE06": 1.34, "DD-r²SCAN": 2.0, "HISS": 1.91, "r²SCAN": 1.29}, "direct_multiphonon_cross_section_at_300_K_cm²": {"HSE06": 9.2e-20, "DD-r²SCAN": 7.2e-16, "HISS": 5.9e-17, "r²SCAN": 3.4e-20}, "its_range_among_the_hybrids_in_decades": 3.9, "in_HSE06": {"coupling_eV_per_u½Å": 0.21, "coupling_taken_at": "S_N–N_i(-1)", "Sommerfeld_factor_at_300_K": 1.0, "coefficient_at_300_K_cm³_per_s": 2e-12, "cross_section_cm²": {"150 K": 8.5e-24, "450 K": 4.2e-18}, "its_activation_energy_near_300_K_eV": 0.28}}, "hole_capture": {"reaction": "S_N–N_i(-1) + h⁺ → S_N–N_i(0)", "centre": "attractive", "energy_released_eV": {"HSE06": 5.67, "DD-r²SCAN": 6.18, "HISS": 6.27, "r²SCAN": 5.04}, "barrier_on_the_curves_eV": {"HSE06": "over 2.5", "DD-r²SCAN": "over 2.5", "HISS": "over 2.5", "r²SCAN": "over 2.5"}, "Marcus's_barrier_eV": {"HSE06": "over 2.5", "DD-r²SCAN": "over 2.5", "HISS": "over 2.5", "r²SCAN": "over 2.5"}, "emitted_light_eV": {"HSE06": 4.26, "DD-r²SCAN": 4.65, "HISS": 4.71, "r²SCAN": 3.62}, "its_width_at_0_K_eV": {"HSE06": 0.62, "DD-r²SCAN": 0.65, "HISS": 0.63, "r²SCAN": 0.64}, "doubts_on_the_cross_section": "In HSE06 the capture releases over three times its relaxation energy, where one vibration gives far too little, and other routes usually take over. An attractive centre often captures much faster through its hydrogen-like states.", "direct_multiphonon_cross_section_at_300_K_cm²": {"HSE06": "under 1e-24", "DD-r²SCAN": "under 1e-24", "HISS": "under 1e-24", "r²SCAN": "under 1e-24"}, "in_HSE06": {"coupling_eV_per_u½Å": 0.029, "coupling_taken_at": "S_N–N_i(-1)", "Sommerfeld_factor_at_300_K": 16.0}}, "agreement_between_methods": {"the_level_lies": {"outside the gap": "HSE06 and r²SCAN", "in the gap's upper half": "DD-r²SCAN and HISS"}, "the_lower_barrier_on_the_curves_is": {"the electron's": "HSE06, DD-r²SCAN, HISS and r²SCAN"}, "the_electron's_capture_is": {"not inverted": "HSE06, DD-r²SCAN, HISS and r²SCAN"}, "the_hole's_capture_is": {"inverted": "HSE06, DD-r²SCAN, HISS and r²SCAN"}, "range_of_λ_among_the_hybrids_as_percent_of_its_mean": 8}, "atoms_in_HSE06": {"orbital_that_takes_the_carrier": "By Löwdin's projections at x = 0.5 and one k-point, which can make like atoms differ, it has 23% on Al5 (mostly p), 10% on Al8 (mostly p), 9% on Al9 (mostly p), 6% on N3 (mostly p) and 6% on N4 (mostly p), and 19% on the half of the atoms that is furthest from the defect.", "bonds_and_near_distances_that_change_most_Å_from_0_to_-1": ["Al7–N1 2.279 → 1.958", "Al3–N1 1.961 → 2.279", "S1–Al5 2.207 → 2.309", "Al3–N2 1.901 → 1.829", "N2–Al7 1.830 → 1.901", "N6–Al9 1.867 → 1.937"], "columns": "atom | place at x = 0, in Å from the defect's middle | move to x = 1, in Å | moments at x = 0 and 1, in μB | Bader charges likewise", "nearest_atoms": ["N1 | -0.08 0.20 -2.08 | 0.31 0.00 0.01 | 0.00 0.00 | -1.70 -1.70", "S1 | 0.08 -0.20 2.08 | -0.08 -0.05 0.03 | 0.00 0.00 | -1.71 -1.70", "N2 | 0.14 -0.80 -3.12 | -0.14 0.01 0.00 | 0.00 0.00 | -1.65 -1.66", "Al1 | 0.06 1.94 -2.09 | 0.04 0.00 0.01 | 0.00 0.00 | 2.48 2.48", "Al2 | 0.06 -0.13 -0.27 | 0.02 -0.01 0.03 | 0.00 0.00 | 2.49 2.49", "Al3 | -1.49 -1.15 -2.22 | -0.05 -0.07 -0.03 | 0.00 0.00 | 2.50 2.49", "Al4 | 1.85 -1.24 2.88 | -0.02 0.01 -0.02 | 0.00 0.00 | 2.46 2.46", "Al5 | -1.70 -1.24 2.87 | -0.17 -0.09 0.06 | 0.00 0.22 | 2.46 1.99", "Al6 | 0.07 1.86 2.87 | -0.01 -0.04 -0.02 | 0.00 0.00 | 2.46 2.46", "Al7 | 1.70 -1.23 -2.25 | -0.06 0.07 0.04 | 0.00 0.00 | 2.50 2.50", "N3 | -3.08 -0.21 2.21 | 0.00 0.08 -0.07 | 0.00 0.07 | -2.48 -2.54", "N4 | -1.51 -2.96 2.21 | 0.06 -0.03 -0.07 | 0.00 0.07 | -2.48 -2.54", "Al8 | -4.62 -1.10 2.79 | 0.10 -0.06 0.03 | 0.00 0.12 | 2.48 2.46", "Al9 | -3.06 -3.84 2.78 | 0.00 0.12 0.03 | 0.00 0.12 | 2.48 2.46", "N5 | -4.59 -2.90 2.20 | -0.07 -0.04 -0.06 | 0.00 0.06 | -2.48 -2.52", "N6 | -3.04 -5.61 2.17 | 0.00 0.05 0.02 | 0.00 0.00 | -2.49 -2.48"]}, "curves_in_HSE06": {"columns": "x | Q in u½Å | the cell's energy in eV above its own minimum, of S_N–N_i(0) | of S_N–N_i(-1). Brackets mark a point that the curve leaves out, as one charge's electrons are changing their state there or before it, and a dash one that wasn't obtained.", "points": ["-1.15 | -2.84 | 2.631 | (3.212)", "-0.88 | -2.18 | 1.431 | (2.036)", "-0.61 | -1.51 | 0.633 | (1.256)", "-0.33 | -0.82 | 0.169 | (0.802)", "0.00 | 0.00 | 0.000 | (0.609)", "0.25 | 0.62 | 0.082 | (0.497)", "0.50 | 1.24 | 0.314 | 0.277", "0.75 | 1.86 | 0.687 | 0.080", "1.00 | 2.47 | 1.215 | 0.000", "1.34 | 3.32 | 2.246 | 0.197", "1.58 | 3.92 | 3.249 | 0.632", "1.84 | 4.54 | 4.609 | 1.431", "2.08 | 5.15 | 6.318 | 2.632"]}, "host_crystal": {"primitive_cell_Å": ["3.1071 0.0000 0.0000", "-1.5536 2.6908 0.0000", "0.0000 0.0000 4.9789"], "supercell_matrix": [[-4, 0, 0], [1, -2, 2], [2, 5, 0]], "nearest_image_Å": 12.4, "means_over_directions_in_r²SCAN": {"optical_permittivity": 4.24, "static_permittivity": 8.23, "mean_longitudinal_optical_phonon_meV": 113}, "masses_of_one_band_and_valley_in_HSE06": {"electron": {"density_of_states": 0.3, "harmonic_mean": 0.3}, "hole": {"density_of_states": 1.6, "harmonic_mean": 0.64}}}, "notes_on_the_results": {"notes_with_values_in_HSE06_unless_they_name_another_method": ["This S_N–N_i(-1) lies 0.08 eV above the lowest that was found at that charge, and so is metastable. The level between the two charges' lowest states is at 5.59 eV from the valence band's edge.", "S_N–N_i(-1) is never the lowest charge (a negative U), by at least 0.92 eV: 0 and -2 are equal at 4.67 eV from the valence band's edge.", "In HSE06 and r²SCAN the level lies outside the gap, so one of the two charges would give up its carrier to a band.", "In HSE06 the carrier changes its orbital on the defect between the minima. The curves keep to one orbital, so barriers beyond that change are less sure.", "At the charge 0 the two parts aren't bonded to each other, but lie on opposite sides of one Al.", "At the charge -1 the two parts aren't bonded to each other, but lie on opposite sides of one Al."]}, "run_times": ["HSE06 relaxation and search for lower electronic states in our DFT code, 4 runs (161 atoms): 16 to 28 s each on one H100.", "HSE06 in our DFT code: both charges' relaxations, the points of both curves, and the searches for lower electronic states (161 atoms): 107 s on one H100.", "HSE06 relaxation of the perfect supercell, and band edges in the primitive cell, in our DFT code (160 atoms): 16 s on one H200.", "HSE06 electron–phonon couplings with the band edges in our DFT code (161 atoms): 55 s on one H100.", "DD-r²SCAN in our DFT code: both charges' relaxations, the points of both curves, and the searches for lower electronic states (161 atoms): 141 s on one H100.", "DD-r²SCAN relaxation of the perfect supercell, and band edges in the primitive cell, in our DFT code (160 atoms): 17 s on one H200.", "HISS in our DFT code: both charges' relaxations, the points of both curves, and the searches for lower electronic states (161 atoms): 152 s on one H100.", "HISS relaxation of the perfect supercell, and band edges in the primitive cell, in our DFT code (160 atoms): 34 s on one H200.", "r²SCAN in our DFT code: both charges' relaxations, the points of both curves, and the searches for lower electronic states (161 atoms): 618 s on 32 vCPUs (AMD EPYC 9755).", "r²SCAN relaxation of the perfect supercell, and band edges in the primitive cell, in our DFT code (160 atoms): 12 s on one H200."]}